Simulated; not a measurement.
{"formula": "Cs2Cr2USe6", "space_group": "C2/m", "property": "a calculation that gave no result", "of": {"calculation": "harmonic phonons", "settings": {"functional": "r2SCAN", "listed": true}}, "method": {"name": "harmonic phonons, for the crystal as relaxed in r²SCAN+rVV10", "program": "dft"}, "notes": ["The remaining notes are on the crystal's structure and ground state.", "A partly filled 5f shell has several states in r²SCAN, and a calculation can end in one that is up to 0.1 eV per atom above the lowest, with another gap and another ranking of the magnetic orders.", "The ground state's moments on uranium are the spins alone, without the orbital moments that spin–orbit coupling brings. The real moments on uranium, and their order, may be quite different, or they may vanish.", "r²SCAN puts the filled 5f levels of uranium too high and the empty ones too low, so the real gap may be much wider than r²SCAN's.", "The ground state's band edges weren't searched for again with spin–orbit coupling, so its gap with that may be too wide. The ground state's two gaps alone don't show whether spin–orbit coupling has inverted the bands.", "With spin–orbit coupling a gap in r²SCAN+rVV10 is usually too narrow, unless the bands are inverted, so it needn't be nearer the real one than the gap without.", "r²SCAN+rVV10 can choose the wrong magnetic order, or give one to a crystal that really has none."], "structure": {"cell": {"a": 6.642, "b": 11.573, "c": 8.699, "beta": 103.66}, "sites": [["Cs", "4g", 0, 0.1626, 0], ["Cr", "4h", 0, 0.3338, 0.5], ["U", "2c", 0, 0, 0.5], ["Se", "4i", 0.3106, 0, 0.3236], ["Se", "8j", 0.2339, 0.1793, 0.6721]], "relaxed_in": "r²SCAN+rVV10", "starting_structure": "a calculated one from the Alexandria database"}, "ground_state": {"method": "r²SCAN+rVV10", "program": "dft", "energy_above_hull_meV_per_atom": 19, "magnetic_order": "antiferromagnetic"}, "notes_on_the_results": {"notes": ["No spectrum is given, since one of its calculations didn't finish."]}, "run_times": {"this_calculation": ["r²SCAN+rVV10 single point, with its SCF unconverged, 36 runs (spin-polarised): from 21 min (22 atoms, 96 k-points) to 3.5 h (44 atoms, 48 k-points) on 16 vCPUs (Intel Xeon), summing to 55 h.", "r²SCAN+rVV10 single point, 8 runs (22 atoms, 96 k-points, spin-polarised): 17 to 44 min each on 32 vCPUs (Intel Xeon), summing to 4.7 h.", "r²SCAN+rVV10 single point, 3 runs (22 atoms, 96 k-points, spin-polarised): 45 to 83 min each on 16 vCPUs (Intel Xeon), summing to 3.1 h.", "r²SCAN+rVV10 single point, unfinished (44 atoms, 48 k-points, spin-polarised): 5.0 h on 16 vCPUs (Intel Xeon).", "Together these used 1156 vCPU-hours."]}}